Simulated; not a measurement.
{"molecule": "Al(C5Me5)Me2", "what": "The cross section and rate for the ionisation of dimethyl(pentamethylcyclopentadienyl)aluminium by electrons, with its polarisability, in the gas", "formula": "C12H21Al", "ligands": {"C5Me5": "pentamethylcyclopentadienyl", "Me": "methyl"}, "about": "Each species is calculated as one molecule in vacuum, in its lowest form found. Molecules are chosen to fill series, and some have never been made.", "series": ["The ions of M(C5Me5)Me2, in the gas", "The ions of AlMe2X, in the gas", "The ions of Al(C5Me5)Meₙ, in the gas"], "method": {"structure": "The lowest form found of the neutral, a singlet, from starts that the learned potential OrbMol-v2 proposed. It was relaxed in ωB97X-D3(BJ), in PySCF.", "cross_section": "The binary-encounter-Bethe (BEB) model of Kim and Rudd (Phys. Rev. A 50, 3954), a formula with no fitted constant, on the binding and kinetic energies of Hartree–Fock orbitals from PySCF 2.15.1. Those are in def2-TZVP. The level with the largest share (100%) of the orbital that ωB97X-D3(BJ)'s ion lacks is moved to ωB97M-V's vertical ionisation energy, as is any that lies above that, and the others keep Hartree–Fock's energies, which are often too deep. The rates depend strongly on those levels, so they're rougher than the peak. It's the total over all the ions that a collision gives, but leaves out excitation followed by autoionisation. Orbitals of like energies are listed together. Atoms beyond Ne have that basis uncontracted, and SBKJC core potentials, after Huo and Kim (Chem. Phys. Lett. 319, 576). Ionisation from those cores is left out.", "on_G₀W₀'s_levels": "The same sum, on ωB97X-D3(BJ)'s orbitals in that basis, with their binding energies from PySCF's G₀W₀ (density-fitted, by analytic continuation), and with no level moved. Each estimates a band of the photoelectron spectrum, without spin–orbit coupling, though beyond about 20 eV a real band often breaks up into satellites. Levels that DFT puts deeper than 40 eV only keep DFT's energies, and are marked so. A level's make-up is Löwdin's, in the free atoms' orbitals.", "dipole_and_polarisability": "ωB97M-V without its VV10 term, in PySCF, with all electrons in x2c-TZVPPall and diffuse functions. The polarisability is the electronic part alone, from the dipole in small static fields."}, "checks_against_measurements": ["On 13 measured peak cross sections of main-group molecules (etchants, CO2 and halides of Si, Ga, Ge and Sn), BEB on Hartree–Fock's levels is off by a mean of 1.54 Å² (20.6%), and it misses the limits that were set beforehand (20% in values, 50% in their differences, and 85% of those with the right sign). Its mean signed error is -9.8%, and its largest is 3.71 Å². Its differences between related molecules are 38% off, and 10 of the 11 that are clearly not zero have the right sign. On those 13, BEB on G₀W₀'s levels is off by 22.7%, and misses the limits too. On 7 more (alcohols, oxides of nitrogen and C2H2), which are too few to judge, the two are off by 12.5% and 20.6%, or 16.1% and 19.5% with a rough value for SiMe4.", "The rates, and the cross sections away from the peak, aren't checked.", "On 240 measured photoelectron bands up to 20 eV, of 50 small closed-shell molecules with no metal (matched in order), G₀W₀ is off by a mean of 0.24 eV (1.6%) and at most 1.0 eV, which passes the limit of 3% that was set beforehand. On 58 measured first bands of closed shells, many with heavy atoms, G₀W₀ is off by a mean of 0.15 eV (1.3%) and at most 0.5 eV, which passes the limit of 3% that was set beforehand. Radicals' aren't checked.", "On 16 measured polarisabilities (of hydrides, halides, three metallocenes and OsO4), ωB97M-V is off by a mean of 0.31 Å³ (3.6%), which passes the limit of 6% that was set beforehand, as do its trends. It had no case like this one, so this counts as unchecked."], "vertical_ionisation_energy_eV": {"ωB97M-V": 7.3, "PBE0-D3(BJ)": 7.07, "r²SCAN-D4": 6.93, "B2GP-PLYP-D3(BJ)": 7.3}, "Hartree–Fock_orbitals_[binding_eV,kinetic_eV,electrons]": [[7.7, 33.4, 2, "moved to the ionisation energy"], [8.6, 29.7, 2], [10.3, 26.8, 2], [11.5, 25.3, 2], [13.0, 38.2, 4], [13.6, 25.8, 4], [13.9, 25.4, 4], [14.0, 38.0, 4], [14.2, 23.6, 2], [14.3, 29.1, 2], [15.0, 27.0, 8], [15.8, 24.4, 4], [16.1, 30.3, 4], [17.0, 30.0, 2], [17.4, 23.6, 2], [19.1, 34.4, 4], [23.1, 40.1, 4], [24.1, 31.7, 4], [26.3, 35.5, 6], [28.5, 37.2, 4], [32.5, 36.4, 2], [305.3, 435.9, 24]], "BEB_cross_section_Å²": {"8 eV": 0.187, "10 eV": 1.03, "12 eV": 2.19, "15 eV": 4.75, "20 eV": 11.9, "30 eV": 22.3, "50 eV": 30.9, "70 eV": 32.6, "100 eV": 31.5, "200 eV": 24.7, "500 eV": 14.3, "1000 eV": 8.65}, "its_peak": {"eV": 72, "Å²": 32.6}, "BEB_rate_coefficient_for_Maxwellian_electrons_m³_per_s": {"kT = 2 eV": {"value": 1.3e-15, "with_the_methods'_highest_and_lowest_ionisation_energies": [1.3e-15, 1.5e-15]}, "kT = 3 eV": {"value": 8.1e-15, "with_the_methods'_highest_and_lowest_ionisation_energies": [8.1e-15, 8.8e-15]}, "kT = 5 eV": {"value": 4.6e-14, "with_the_methods'_highest_and_lowest_ionisation_energies": [4.6e-14, 4.8e-14]}, "kT = 10 eV": {"value": 2.3e-13, "with_the_methods'_highest_and_lowest_ionisation_energies": [2.3e-13, 2.3e-13]}}, "on_G₀W₀'s_levels": {"G₀W₀_levels_[binding_eV,kinetic_eV,electrons,make-up]": [[7.5, 35.1, 2, "87% C 2p"], [8.3, 31.3, 2, "81% C 2p"], [9.6, 27.7, 2, "74% C 2p"], [10.7, 25.8, 2, "75% C 2p"], [11.8, 39.0, 4, "81% C 2p"], [12.7, 37.2, 4, "82% C 2p"], [12.8, 26.5, 4, "58% C 2p, 40% H 1s"], [12.8, 30.6, 2, "68% C 2p, 27% H 1s"], [13.2, 24.7, 4, "61% C 2p, 33% H 1s"], [13.4, 29.9, 2, "60% C 2p, 38% H 1s"], [14.0, 27.5, 8, "62% C 2p, 35% H 1s"], [14.7, 24.9, 4, "66% C 2p, 30% H 1s"], [14.7, 31.4, 4, "65% C 2p, 25% H 1s"], [15.4, 31.6, 2, "75% C 2p"], [15.6, 22.9, 2, "77% C 2p"], [17.0, 34.2, 4, "71% C 2p"], [20.1, 41.2, 4, "42% C 2s, 34% C 2p"], [21.1, 32.4, 4, "50% C 2s, 38% H 1s"], [22.8, 33.9, 2, "40% C 2s, 31% C 2p"], [23.0, 37.6, 4, "53% C 2s, 28% H 1s"], [24.4, 37.8, 4, "59% C 2s, 23% C 2p"], [27.2, 36.9, 2, "66% C 2s, 23% C 2p"], [279.3, 435.4, 24, "99% C 1s", "DFT's"]], "BEB_cross_section_Å²": {"8 eV": 0.115, "10 eV": 1.02, "12 eV": 2.4, "15 eV": 6.22, "20 eV": 14.7, "30 eV": 26.6, "50 eV": 35.5, "70 eV": 37.0, "100 eV": 35.4, "200 eV": 27.5, "500 eV": 15.8, "1000 eV": 9.52}, "its_peak": {"eV": 69, "Å²": 37.0}, "BEB_rate_coefficient_for_Maxwellian_electrons_m³_per_s": {"kT = 2 eV": 1.5e-15, "kT = 3 eV": 9.6e-15, "kT = 5 eV": 5.6e-14, "kT = 10 eV": 2.7e-13}, "agreement": "Its first level, at 7.52 eV, is 3% above ωB97M-V's vertical ionisation energy. Its peak is 13% above that on Hartree–Fock's levels, and its rate at kT = 3 eV is 19% above theirs."}, "in_ωB97M-V": {"dipole_moment_D": 1.89, "mean_polarisability_Å³": 24.4}, "atoms_in_ωB97X-D3(BJ)_Å": "Al 0.000 0.000 0.000; C -1.189 -1.408 -2.769; C -0.825 -0.112 -2.105; C 0.464 0.499 -2.129; C 1.669 -0.008 -2.875; C 0.374 1.744 -1.426; C 1.503 2.717 -1.240; C -0.936 1.860 -0.901; C -1.447 2.994 -0.056; C -1.681 0.696 -1.306; C -3.127 0.408 -1.004; H -1.411 -1.251 -3.838; H -2.077 -1.862 -2.309; H -0.371 -2.141 -2.705; H 1.648 0.317 -3.929; H 2.604 0.368 -2.434; H 1.715 -1.108 -2.871; H 1.749 3.222 -2.189; H 2.419 2.219 -0.883; H 1.244 3.494 -0.508; H -1.681 3.877 -0.673; H -0.706 3.301 0.698; H -2.365 2.715 0.480; H -3.295 -0.666 -0.831; H -3.468 0.944 -0.107; H -3.777 0.715 -1.840; C 0.919 0.793 1.554; H 0.276 0.678 2.446; H 1.837 0.217 1.775; H 1.201 1.854 1.482; C -0.292 -1.921 0.354; H -0.103 -2.160 1.415; H 0.399 -2.547 -0.240; H -1.310 -2.268 0.109", "run_times": ["ωB97X-D3(BJ) relaxations of a neutral species, with its vibrations, and its single points in four functionals and with spin–orbit coupling, and its ions at that structure, its Hartree–Fock orbitals and its dipole in small fields, in PySCF (34 atoms): 1,720 s on 16 vCPUs (AMD EPYC).", "ωB97X-D3(BJ) single points of a neutral and its cation, with the neutral's Hartree–Fock orbitals and G0W0 levels, in PySCF (34 atoms): 620 s on 16 vCPUs (AMD EPYC)."]}